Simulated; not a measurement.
{"material": "amorphous SiO₂/largely crystalline HfO₂ with an oxide layer of 50% In and 50% La, at 10.9×10¹⁴ cations/cm²", "family": "thinner and thicker dipole layers between amorphous silica and largely crystalline hafnia", "design": {"dopant": "In", "codopant": "La", "share": 50, "cations": 12}, "added_cations_1e14_per_cm2": {"In": 5.44, "La": 5.44}, "method": "Learned potentials made this structure. NEP89 quenched the two films, and PET-MAD relaxed them, and then, with every mass set to 25 u, melted the middle of the stack at 5000 K, held it at 3200 K for 4.5 ps, cooled it to 1400 K in 9 ps and then to 100 K, and relaxed it. r²SCAN at 500 eV (PAW, Γ point, dipole correction) then relaxed it for up to 12 steps, towards 0.12 eV/Å. Atoms tagged 0 stayed where the potentials put them, and those tagged 2 moved as one body. The undoped stacks' and crystalline oxides' values were calculated beforehand in the DFT code, with the same PAW files. A threshold shift is the vacuum step of a blank, which is the same stack with a layer of HfO₂, less this stack's. The blank's layer has as many cations as this one. What HSE06 adds to the blank is taken from a blank with eight. No cell was tested for whether bonds still join the silica to the hafnia.", "check_against_measurements": "At this dose the method failed its check. With La, Al and Y, mean shifts from the blank were 0.37 V off, where predicting no shift gives 0.29, though the three came out in the measured order. From the stack with no layer, which wasn't the check's zero, they were 0.20 V off. The measured values were interpolated or scaled from other doses, and the other elements and quantities are unchecked at this one. No measured shift was compared for In. Measured with La alone, in other stacks: −55 mV for each 10¹⁴/cm² (Suarez-Segovia et al., IEEE Electron Device Letters), and −0.35 V from a cap of unknown dose (Sato et al., VLSI Symposium 2008).", "limits": "There is no silicon channel, gate metal or fixed charge, and the layer was put at the interface by hand. The potentials have no explicit long-range electrostatics. PET-MAD's energies favour large dipoles more than r²SCAN's do, so it probably exaggerates differences between layers. The slab's free faces can set its gap. The melt's height is fixed by an assumed volume for each oxide, which the added thickness mostly repeats.", "note": "This is one small glass. Its step scatters from glass to glass by 0.6 to 1.2 V, depending on the layer, so only the mean of many is a prediction. A state's shares are as the DFT code divides it among the atoms, and another division would give other shares.", "zero_of_the_shifts": "The blank only adds HfO₂ to HfO₂, which should shift nothing, yet its vacuum step lies 0.41 ± 0.05 V from that of the stack with no layer, for an unknown cause. So the zero of these shifts is unsure by about that much, and those from the blank were mostly more negative than the measured ones.", "threshold_shift_of_all_cells_V": {"mean": -0.712, "standard_error": 0.066, "cells": 126, "mean_from_the_stack_with_no_layer": -0.309}, "r2SCAN": {"vacuum_step_hafnia_less_silica_eV": -1.852, "slab_gap_eV": 3.876, "highest_filled_state_shares": {"Si": 0.0, "O": 0.94, "Hf": 0.01, "La": 0.03, "In": 0.02}, "lowest_empty_state_shares": {"Si": 0.02, "O": 0.6, "Hf": 0.1, "La": 0.06, "In": 0.23}, "threshold_shift_V": -0.398, "largest_force_left_eV_per_angstrom": 0.132, "dopants": {"In": {"effective_coordination_number": 4.74, "oxygen_bond_angstrom": 2.124, "share_of_its_oxygens_on_Si": 0.21, "share_of_its_oxygens_on_Hf": 0.54}, "La": {"effective_coordination_number": 5.36, "oxygen_bond_angstrom": 2.437, "share_of_its_oxygens_on_Si": 0.42, "share_of_its_oxygens_on_Hf": 0.35}}, "Si_O_Si_bridges": 43, "oxygens_on_one_Si": 10, "O_O_bonds": 0}, "structure_from_the_learned_potentials": {"cell_angstrom": [10.5, 10.5, 30.0], "elements": "Si O O O O Si Si O O O Si O Si O O Si Si O Si Si O O O O O O O Si O O Si O O O O O O O Si O Si Si O O Si O Si O O O O Si O O O O Si O O O Si O O Si O O Si O O Si Si Si O Hf Hf O O O O O O O O Hf O Hf O O O O O Hf O Hf O Hf O O O O O Hf Hf O O Hf Hf O O O O O Hf Hf O O O O Hf Hf O O O O Hf Hf O O O O Hf Hf O O Hf Hf O Hf Hf O O O Hf O La La In O O O O La In La O O O In O La O O O O O O O In La O O O In In", "tags": "000001011011011100101010101100101100001101100101011011011110000110100100221222121111112221212121122121112212111222111122122112111222222112212211111111111111111111111111111111", "positions_angstrom": [[2.89, 8.423, 5.578], [7.888, 6.806, 5.926], [8.286, 2.009, 6.904], [9.665, 8.575, 5.43], [4.387, 8.602, 5.002], [6.133, 1.539, 13.851], [6.776, 9.222, 8.459], [4.247, 3.523, 9.489], [1.05, 5.674, 12.657], [8.072, 8.752, 7.595], [10.262, 8.586, 10.934], [9.129, 5.442, 13.456], [1.938, 3.24, 6.644], [6.15, 8.452, 9.715], [10.108, 7.579, 9.638], [9.165, 6.228, 9.61], [1.843, 8.073, 8.119], [3.144, 2.26, 6.165], [2.326, 5.28, 13.672], [1.388, 6.0, 6.119], [6.134, 2.068, 10.344], [4.971, 0.527, 5.412], [3.448, 10.178, 11.205], [1.742, 9.541, 5.22], [7.688, 6.499, 10.16], [8.966, 5.626, 8.114], [4.707, 0.936, 13.374], [7.397, 2.259, 11.33], [0.643, 9.047, 7.577], [0.4, 2.81, 6.34], [9.102, 0.65, 9.472], [2.182, 4.626, 5.882], [3.407, 7.549, 11.736], [7.709, 3.688, 11.94], [7.006, 9.18, 5.167], [5.868, 2.868, 5.857], [1.496, 6.551, 7.651], [10.315, 5.756, 5.822], [2.659, 8.824, 11.063], [2.66, 5.346, 10.186], [8.16, 8.385, 6.001], [6.374, 7.207, 10.767], [6.765, 0.724, 15.121], [10.125, 0.452, 5.95], [8.85, 5.644, 6.49], [8.804, 1.876, 10.528], [0.329, 9.528, 6.04], [2.374, 8.308, 9.567], [4.987, 1.571, 7.916], [7.611, 0.11, 9.008], [1.159, 8.911, 11.655], [9.874, 1.693, 6.922], [9.706, 9.995, 10.423], [6.493, 7.559, 12.32], [2.157, 7.042, 5.142], [2.107, 2.838, 10.913], [3.694, 6.022, 11.252], [9.858, 5.359, 10.838], [5.201, 6.06, 10.64], [5.635, 9.435, 7.332], [4.702, 1.822, 6.323], [6.578, 3.609, 8.218], [3.113, 8.473, 7.194], [10.01, 6.146, 12.339], [5.279, 6.918, 17.734], [1.97, 3.516, 8.229], [2.668, 3.766, 9.699], [10.328, 1.296, 8.406], [8.047, 4.34, 6.026], [5.497, 2.676, 9.0], [7.188, 3.207, 6.748], [5.518, 9.542, 5.719], [3.432, 2.089, 23.17], [10.432, 0.619, 24.563], [1.724, 7.676, 19.384], [6.928, 2.089, 23.175], [5.177, 4.576, 24.94], [5.183, 7.018, 24.991], [5.191, 8.76, 21.339], [5.184, 9.826, 24.936], [1.998, 3.835, 14.304], [5.397, 5.832, 20.685], [7.04, 0.78, 19.044], [3.353, 10.239, 20.843], [10.144, 3.672, 19.196], [10.232, 4.74, 20.871], [10.429, 4.617, 22.983], [10.426, 7.34, 23.178], [10.437, 9.868, 22.979], [8.771, 8.719, 21.343], [1.684, 9.823, 24.934], [3.796, 6.746, 16.234], [3.429, 4.618, 22.984], [3.601, 4.712, 20.882], [10.43, 2.092, 23.177], [6.885, 4.586, 20.908], [3.194, 1.023, 19.025], [3.43, 7.338, 23.18], [8.678, 4.576, 24.939], [0.147, 10.291, 16.206], [6.934, 7.336, 23.172], [1.612, 2.36, 19.353], [8.906, 7.482, 19.579], [1.66, 8.794, 21.264], [1.684, 1.765, 24.986], [3.433, 0.619, 24.561], [5.106, 2.126, 19.297], [8.676, 7.021, 24.998], [7.602, 4.794, 15.922], [5.188, 3.359, 21.351], [0.259, 6.392, 19.946], [3.436, 9.863, 22.98], [6.93, 5.87, 24.567], [8.678, 3.206, 23.465], [5.163, 0.709, 20.781], [10.413, 8.89, 19.205], [5.577, 6.706, 14.986], [8.661, 3.367, 21.311], [6.929, 0.621, 24.566], [8.68, 8.456, 23.463], [7.123, 8.523, 19.346], [1.678, 4.573, 24.939], [8.684, 9.829, 24.931], [4.099, 4.799, 16.413], [8.6, 2.125, 19.472], [1.679, 8.454, 23.463], [3.008, 6.389, 20.11], [8.499, 2.339, 17.334], [9.836, 2.83, 14.782], [5.178, 1.77, 24.993], [5.179, 3.209, 23.465], [5.183, 8.454, 23.464], [1.674, 7.015, 24.992], [6.931, 9.866, 22.982], [10.425, 5.869, 24.568], [6.951, 10.009, 20.767], [1.61, 3.757, 21.136], [1.681, 3.207, 23.463], [3.427, 5.868, 24.57], [7.45, 8.593, 15.833], [8.678, 1.769, 24.992], [6.931, 4.614, 22.984], [10.445, 10.2, 20.843], [3.512, 3.486, 19.34], [10.316, 3.179, 12.51], [9.885, 4.195, 16.69], [2.971, 1.35, 12.273], [3.652, 5.159, 12.646], [8.64, 0.72, 21.018], [3.4, 8.982, 19.269], [2.201, 7.454, 17.466], [2.545, 9.955, 17.0], [3.21, 3.064, 16.182], [8.427, 10.339, 16.792], [6.837, 3.409, 19.284], [1.441, 2.878, 17.394], [8.421, 5.89, 20.762], [5.059, 7.583, 19.612], [1.041, 1.29, 12.957], [5.71, 8.946, 14.252], [6.002, 3.083, 14.334], [7.179, 1.253, 12.597], [10.406, 1.101, 19.215], [2.504, 6.469, 14.7], [4.004, 8.822, 15.752], [2.743, 1.199, 15.49], [5.042, 2.177, 17.285], [6.672, 3.001, 16.396], [6.744, 5.231, 13.534], [1.656, 0.899, 21.046], [9.571, 7.7, 12.128], [8.768, 6.522, 17.849], [0.736, 1.345, 15.02], [7.053, 6.723, 16.669]]}, "structure_after_r2SCAN": {"cell_angstrom": [10.5, 10.5, 30.0], "elements": "Si O O O O Si Si O O O Si O Si O O Si Si O Si Si O O O O O O O Si O O Si O O O O O O O Si O Si Si O O Si O Si O O O O Si O O O O Si O O O Si O O Si O O Si O O Si Si Si O Hf Hf O O O O O O O O Hf O Hf O O O O O Hf O Hf O Hf O O O O O Hf Hf O O Hf Hf O O O O O Hf Hf O O O O Hf Hf O O O O Hf Hf O O O O Hf Hf O O Hf Hf O Hf Hf O O O Hf O La La In O O O O La In La O O O In O La O O O O O O O In La O O O In In", "tags": "000001011011011100101010101100101100001101100101011011011110000110100100221222121111112221212121122121112212111222111122122112111222222112212211111111111111111111111111111111", "positions_angstrom": [[2.89, 8.423, 5.578], [7.888, 6.806, 5.926], [8.286, 2.009, 6.904], [9.665, 8.575, 5.43], [4.387, 8.602, 5.002], [6.149, 1.484, 13.755], [6.776, 9.222, 8.459], [4.233, 3.56, 9.488], [1.012, 5.474, 12.55], [8.072, 8.752, 7.595], [10.26, 8.553, 10.945], [9.079, 5.403, 13.427], [1.938, 3.24, 6.644], [6.098, 8.509, 9.716], [10.14, 7.566, 9.629], [9.16, 6.252, 9.585], [1.843, 8.073, 8.119], [3.144, 2.26, 6.165], [2.325, 4.953, 13.427], [1.388, 6.0, 6.119], [6.071, 1.998, 10.294], [4.971, 0.527, 5.412], [3.323, 10.271, 11.329], [1.742, 9.541, 5.22], [7.684, 6.586, 10.084], [8.966, 5.626, 8.114], [4.709, 0.937, 13.284], [7.343, 2.251, 11.232], [0.643, 9.047, 7.577], [0.4, 2.81, 6.34], [9.11, 0.61, 9.447], [2.182, 4.626, 5.882], [3.441, 7.607, 11.674], [7.605, 3.722, 11.747], [7.006, 9.18, 5.167], [5.868, 2.868, 5.857], [1.496, 6.551, 7.651], [10.315, 5.756, 5.822], [2.624, 8.893, 11.074], [2.644, 5.419, 10.096], [8.16, 8.385, 6.001], [6.356, 7.233, 10.699], [6.69, 0.483, 14.893], [10.125, 0.452, 5.95], [8.85, 5.644, 6.49], [8.763, 1.872, 10.442], [0.329, 9.528, 6.04], [2.35, 8.415, 9.56], [4.987, 1.571, 7.916], [7.614, 0.092, 9.0], [1.142, 8.826, 11.702], [9.874, 1.693, 6.922], [9.704, 9.966, 10.424], [6.468, 7.542, 12.258], [2.157, 7.042, 5.142], [2.024, 2.928, 10.887], [3.696, 6.087, 11.138], [9.792, 5.332, 10.793], [5.194, 6.095, 10.519], [5.635, 9.435, 7.332], [4.702, 1.822, 6.323], [6.578, 3.609, 8.218], [3.113, 8.473, 7.194], [9.983, 6.068, 12.313], [5.039, 6.7, 17.552], [1.97, 3.516, 8.229], [2.648, 3.806, 9.688], [10.328, 1.296, 8.406], [8.047, 4.34, 6.026], [5.464, 2.693, 8.986], [7.188, 3.207, 6.748], [5.518, 9.542, 5.719], [3.105, 2.021, 22.859], [10.104, 0.55, 24.252], [1.425, 7.571, 19.09], [6.6, 2.02, 22.863], [4.849, 4.508, 24.628], [4.855, 6.949, 24.679], [4.877, 8.678, 21.048], [4.856, 9.757, 24.625], [2.277, 3.363, 13.756], [5.055, 5.757, 20.462], [6.696, 0.761, 18.811], [3.004, 10.153, 20.542], [9.901, 3.606, 18.886], [9.914, 4.661, 20.564], [10.101, 4.548, 22.672], [10.099, 7.271, 22.866], [10.109, 9.799, 22.667], [8.452, 8.66, 21.047], [1.357, 9.754, 24.623], [3.659, 6.521, 16.009], [3.102, 4.549, 22.673], [3.272, 4.602, 20.576], [10.102, 2.023, 22.865], [6.544, 4.519, 20.585], [2.87, 0.916, 18.755], [3.102, 7.269, 22.869], [8.35, 4.508, 24.627], [-0.105, 10.18, 15.985], [6.606, 7.267, 22.86], [1.301, 2.285, 19.029], [8.628, 7.426, 19.314], [1.357, 8.725, 20.967], [1.356, 1.696, 24.675], [3.105, 0.55, 24.25], [4.771, 1.979, 19.011], [8.348, 6.952, 24.686], [7.39, 4.865, 15.75], [4.875, 3.262, 21.035], [-0.042, 6.344, 19.746], [3.108, 9.794, 22.668], [6.603, 5.801, 24.256], [8.351, 3.138, 23.154], [4.824, 0.604, 20.516], [10.139, 8.825, 18.912], [5.334, 6.619, 14.78], [8.318, 3.297, 20.973], [6.601, 0.552, 24.254], [8.352, 8.388, 23.151], [6.826, 8.467, 19.039], [1.35, 4.504, 24.627], [8.356, 9.76, 24.619], [4.244, 4.473, 16.174], [8.294, 2.093, 19.145], [1.352, 8.385, 23.151], [2.697, 6.302, 19.857], [8.133, 2.362, 17.071], [9.842, 2.903, 14.52], [4.85, 1.701, 24.682], [4.851, 3.14, 23.154], [4.855, 8.386, 23.152], [1.346, 6.946, 24.681], [6.603, 9.797, 22.67], [10.098, 5.8, 24.257], [6.638, 9.947, 20.471], [1.294, 3.67, 20.842], [1.353, 3.138, 23.152], [3.099, 5.799, 24.259], [7.178, 8.545, 15.616], [8.35, 1.7, 24.681], [6.603, 4.545, 22.672], [10.123, 10.146, 20.528], [3.195, 3.398, 19.021], [10.278, 3.078, 12.174], [9.608, 4.196, 16.364], [2.824, 1.415, 12.532], [3.68, 5.192, 12.51], [8.329, 0.655, 20.705], [3.09, 8.887, 18.964], [1.982, 7.258, 17.215], [2.252, 9.758, 16.664], [3.055, 2.828, 15.904], [8.151, 10.301, 16.585], [6.452, 3.416, 18.897], [1.252, 2.737, 17.049], [8.09, 5.802, 20.417], [4.731, 7.491, 19.363], [0.769, 1.128, 12.713], [5.472, 8.923, 14.012], [6.061, 3.01, 14.264], [7.221, 1.266, 12.511], [10.065, 1.037, 18.889], [2.25, 5.815, 14.761], [3.677, 8.554, 15.46], [2.505, 0.983, 15.066], [4.754, 1.906, 17.01], [6.176, 3.323, 16.417], [6.678, 5.176, 13.387], [1.315, 0.837, 20.736], [9.569, 7.63, 12.114], [8.589, 6.518, 17.582], [0.435, 1.195, 14.764], [6.835, 6.752, 16.483]]}, "run_times": ["melt and quench of 2 cells with the learned potential PET-MAD, 64 runs (174 atoms): 2,218 to 4,965 s each on 4 vCPUs (AMD EPYC, Intel Xeon).", "r²SCAN relaxation, 128 runs (174 atoms): 149 to 1,180 s each on 16 vCPUs (AMD EPYC, Intel Xeon).", "HSE06 single point, 4 runs (174 atoms): 470 to 795 s each on 16 vCPUs (AMD EPYC, Intel Xeon)."]}